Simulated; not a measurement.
{"formula": "SrNiSn3", "space_group": "I4mm", "property": "dilute substitutional solute", "of": {"solute": "Cu"}, "method": {"name": "r²SCAN supercell, relaxed in a fixed cell and corrected for its strain", "program": "dft", "known_error": "In pure non-magnetic metals, plain r²SCAN missed 22 measured heats of solution by 0.13 eV on average and up to 0.5, 32 changes of volume by 0.6 Å³ and up to 3.8, with transition metals' the worst, and 18 bindings with a vacancy by 0.07 eV and up to 0.2, and all three heats at saturation were 0.3 to 0.7 eV too high; no compound was checked."}, "notes": ["One atom of Cu took the place of one of Ni or Sn or Sr in a supercell of 50 atoms that repeats every 10.6 Å, and the atoms were relaxed in the fixed cell. Each of four unlike sites was calculated.", "An element's sites are numbered in the order in which the structure lists them.", "The values leave out spin–orbit coupling."], "values": {"replaces": "Ni", "heat_of_solution_from_its_element_eV": 0.08, "chemical_potential_of_the_replaced_atom_for_that_heat_from_its_element_eV": -0.42, "heat_of_solution_at_saturation_eV": 0.16, "change_of_volume_Å3_per_solute_atom": 6.2}, "structure": {"cell": {"a": 4.74, "c": 10.919}, "sites": [["Sr", "2a", 0, 0, 0], ["Ni", "2a", 0, 0, 0.3408], ["Sn", "2a", 0, 0, 0.5688], ["Sn", "4b", 0, 0.5, 0.2499]], "relaxed_in": "r²SCAN", "starting_structure": "a measured one from the Crystallography Open Database"}, "ground_state": {"method": "r²SCAN", "program": "dft", "energy_above_hull_meV_per_atom": 7, "magnetic_order": "none"}, "notes_on_the_results": {"notes": ["Its heat of solution on Ni is 0.08 eV, counted from fcc Cu (space group Fm-3m). That is for the growth of the host that favours the solute most, with a chemical potential, counted from the element at 0 K, of −0.42 eV for Ni, in equilibrium with elemental Sn and solid NiSn. The heat would be 0.86 eV on Sn1, 1.07 eV on Sn2 and 1.27 eV on Sr, in the growth that favours each. So those differences needn't be site preferences. The Cu prefers the site of Ni to that of Sn1 by 0.81 eV where the host is grown poorest in Ni or Sr, and the site of Ni to that of Sn1 by 0.75 eV where it is poorest in Sn. At saturation the heat on Ni is 0.16 eV, with chemical potentials, counted from the elements at 0 K, of −0.08 eV for Cu and −0.42 eV for Ni, in equilibrium with elemental Sn, solid NiSn and solid Ni₄Cu₃Sn₆ from our own calculations. That heat depends on how stable solid Ni₄Cu₃Sn₆ really is, for which only a predicted structure was used. The higher the heat at saturation, the less dissolves.", "With the Cu on Ni, relaxing moves the nearest atoms: 5 Sn by 0.07 Å outwards on average. The Cu ends 0.04 Å off the site, and as nearest neighbours has 5 Sn at 2.56 to 2.65 Å. By the cell's stress and the host's bulk modulus, each atom of Cu would swell the crystal by 6.2 Å³, or 25% of a mean atom's volume. The Cu has next to no moment.", "On Sn1 the Cu would change the volume by −14.3 Å³, and has 1 Ni at 2.56 Å and 4 Sn at 2.84 Å. On Sn2 it would change the volume by −13.1 Å³, and has 2 Ni at 2.66 Å and 2 Sn at 2.79 Å. On Sr it would change the volume by −3.6 Å³, ends 2.03 Å off the site, and has 4 Sn at 2.59 to 3.02 Å, 2 Ni at 2.71 to 2.76 Å and 1 Sr at 2.96 Å.", "No site between the atoms was calculated. Each cell was relaxed again after the Cu had been pushed 0.3 Å off its place, so that no symmetry could hold it. That gained no more than 0.02 eV. A lower form may still have been missed. Zero-point motion and the entropy of vibrations are left out."]}, "run_times": {"this_property": ["Choice of a supercell: 2 s on 16 vCPUs (AMD EPYC).", "r²SCAN single point, 11 runs: from 24 s (5 atoms, 1,500 k-points) to 5.3 min (50 atoms, 150 k-points) on 16 vCPUs (AMD EPYC), summing to 24 min.", "r²SCAN relaxation in a fixed cell, 12 runs (50 atoms, 12 k-points): from 30 s (4 steps) to 2.3 min (16 steps) on 16 vCPUs, summing to 12 min.", "Together these used 9.5 vCPU-hours.", "Its runs, timed or not, include those on the perfect crystal, but not any shared ones behind its elements' energies and its competing phases."]}}